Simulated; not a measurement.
{"material": "amorphous La₂Sn₂O₇ on 4H-SiC", "family": "amorphous insulators on GaN and silicon carbide", "design": {"channel": "4H-SiC", "host": "La", "guest": "Sn", "share": 0.5, "nitrogen": 0}, "what": "one periodic stack of amorphous La₂Sn₂O₇ and 4H-SiC(0001), with two interfaces", "formula": "La16Sn16C120H24O68Si120", "method": "Quenched from the melt with the learned potential PET-MAD, and partly relaxed in r²SCAN with the channel's inner planes held. The barriers use this stack's line-up, HSE06 edges for the channel, and dielectric-dependent PBE0 edges for the vibrating glass. The channel is two mirrored halves, whose backs are capped with hydrogen and face each other across a gap.", "check_against_measurements": {"summary": "Barriers for holes were compared with 18 photoemission values from three groups, mostly of simple oxides on GaN. A change of insulator within one group's values was 0.63 eV off, against 1.03 eV for predicting no change, but among the metal oxides alone it was hardly better than predicting no change. Barriers for electrons failed the same check (1.6 eV off, no better than no change), and oxynitrides, the interface's own dipole and the other properties are unchecked.", "properties": {"barrier for holes": {"bar": "missed, with an error in a change of 0.63 eV, where 0.5 was allowed and predicting no change gives 1.03", "least_change_taken_as_resolved": "0.65 eV"}}, "failed": {"barrier for electrons": "an error in a change of 1.63 eV, against a bar of 0.50 and 1.60 for predicting no change"}}, "known_limit": "Against 12 measured cases on GaN and SiC, ten of this method's conduction edges were within about 0.8 eV, as often high as low. MgO's was about 3 eV too low, and that of an oxide of Al and Ti 1.5 eV too high. So a change in the barrier for electrons between insulators was no better than predicting none.", "caveats": ["By our own rule, a cell is partly crystallised if its cations' strongest Bragg peak is over half a perfect crystal's. Glassy ones have 0.15 to 0.4 of it, and some lie between.", "The hybrid's gaps of these glasses can miss those of real films by about 2 eV either way. Silica's is 9.9 eV against a measured 8.9 (Afanas'ev and Stesmans, 2000), and MgO's barriers on GaN are 2.3 eV for holes and 0.1 for electrons, against a measured 1.2 and 2.8 (Supardan and colleagues, 2019)."], "quench_ps": 13.8, "partly_crystallised": false, "strongest_bragg_peak_of_the_cations": 0.335, "barriers_ev": {"electrons": -0.796, "holes": 2.121}, "r2scan_gap_at_one_k_point_ev": 1.221, "largest_force_left_ev_angstrom": 0.818, "structure_from_learned_potential": {"lattice_angstrom": [[9.228, 5.328, 0.0], [-9.228, 5.328, 0.0], [0.0, 0.0, 45.034]], "sites_fractional": [["Si", 0.0019, 0.4967, 0.6105], ["Si", 0.1668, 0.8331, 0.6091], ["Si", 0.0004, 0.0013, 0.6082], ["Si", 0.1709, 0.3365, 0.6088], ["Si", 0.3381, 0.6682, 0.6102], ["Si", 0.3346, 0.1672, 0.6075], ["Si", 0.5029, 0.4989, 0.6069], ["Si", 0.6705, 0.8324, 0.6092], ["Si", 0.5016, 0.0048, 0.6091], ["Si", 0.6676, 0.3335, 0.6099], ["Si", 0.8348, 0.6689, 0.6094], ["Si", 0.8329, 0.1653, 0.6095], ["C", 0.1696, 0.6665, 0.5958], ["C", 0.3333, 0.9997, 0.5941], ["C", 0.1684, 0.1684, 0.5943], ["C", 0.3364, 0.5027, 0.5941], ["C", 0.5028, 0.8359, 0.5957], ["C", 0.5016, 0.3319, 0.5937], ["C", 0.6688, 0.6668, 0.5939], ["C", 0.8339, 0.9994, 0.5942], ["C", 0.6682, 0.1685, 0.5944], ["C", 0.8352, 0.5006, 0.5957], ["C", 0.0013, 0.8343, 0.5942], ["C", 0.0018, 0.3319, 0.5947], ["Si", 0.1671, 0.6664, 0.5536], ["Si", 0.3332, 0.9997, 0.5527], ["Si", 0.1667, 0.167, 0.5527], ["Si", 0.3334, 0.5007, 0.5527], ["Si", 0.5003, 0.8337, 0.5535], ["Si", 0.5005, 0.3327, 0.5525], ["Si", 0.6675, 0.6671, 0.5527], ["Si", 0.8332, 0.9998, 0.5529], ["Si", 0.667, 0.1672, 0.5531], ["Si", 0.8336, 0.4999, 0.5536], ["Si", 0.0001, 0.8333, 0.5529], ["Si", 0.0001, 0.3331, 0.5532], ["C", 0.1667, 0.5, 0.5388], ["C", 0.3333, 0.8333, 0.5388], ["C", 0.1667, 1.0, 0.5388], ["C", 0.3333, 0.3333, 0.5388], ["C", 0.5, 0.6667, 0.5388], ["C", 0.5, 0.1667, 0.5388], ["C", 0.6667, 0.5, 0.5388], ["C", 0.8333, 0.8333, 0.5388], ["C", 0.6667, 1.0, 0.5388], ["C", 0.8333, 0.3333, 0.5388], ["C", 0.0, 0.6667, 0.5388], ["C", 0.0, 0.1667, 0.5388], ["Si", 0.1667, 0.5, 0.4967], ["Si", 0.3333, 0.8333, 0.4967], ["Si", 0.1667, 1.0, 0.4967], ["Si", 0.3333, 0.3333, 0.4967], ["Si", 0.5, 0.6667, 0.4967], ["Si", 0.5, 0.1667, 0.4967], ["Si", 0.6667, 0.5, 0.4967], ["Si", 0.8333, 0.8333, 0.4967], ["Si", 0.6667, 1.0, 0.4967], ["Si", 0.8333, 0.3333, 0.4967], ["Si", 0.0, 0.6667, 0.4967], ["Si", 0.0, 0.1667, 0.4967], ["C", 0.1667, 0.6667, 0.4827], ["C", 0.3333, 0.0, 0.4827], ["C", 0.1667, 0.1667, 0.4827], ["C", 0.3333, 0.5, 0.4827], ["C", 0.5, 0.8333, 0.4827], ["C", 0.5, 0.3333, 0.4827], ["C", 0.6667, 0.6667, 0.4827], ["C", 0.8333, 0.0, 0.4827], ["C", 0.6667, 0.1667, 0.4827], ["C", 0.8333, 0.5, 0.4827], ["C", 0.0, 0.8333, 0.4827], ["C", 0.0, 0.3333, 0.4827], ["Si", 0.1667, 0.6667, 0.4408], ["Si", 0.3333, 0.0, 0.4408], ["Si", 0.1667, 0.1667, 0.4408], ["Si", 0.3333, 0.5, 0.4408], ["Si", 0.5, 0.8333, 0.4408], ["Si", 0.5, 0.3333, 0.4408], ["Si", 0.6667, 0.6667, 0.4408], ["Si", 0.8333, 0.0, 0.4408], ["Si", 0.6667, 0.1667, 0.4408], ["Si", 0.8333, 0.5, 0.4408], ["Si", 0.0, 0.8333, 0.4408], ["Si", 0.0, 0.3333, 0.4408], ["C", 1.0, 0.5, 0.4269], ["C", 0.1667, 0.8333, 0.4269], ["C", 0.0, 0.0, 0.4269], ["C", 0.1667, 0.3333, 0.4269], ["C", 0.3333, 0.6667, 0.4269], ["C", 0.3333, 0.1667, 0.4269], ["C", 0.5, 0.5, 0.4269], ["C", 0.6667, 0.8333, 0.4269], ["C", 0.5, 1.0, 0.4269], ["C", 0.6667, 0.3333, 0.4269], ["C", 0.8333, 0.6667, 0.4269], ["C", 0.8333, 0.1667, 0.4269], ["Si", 1.0, 0.5, 0.3849], ["Si", 0.1667, 0.8333, 0.3849], ["Si", 0.0, 0.0, 0.3849], ["Si", 0.1667, 0.3333, 0.3849], ["Si", 0.3333, 0.6667, 0.3849], ["Si", 0.3333, 0.1667, 0.3849], ["Si", 0.5, 0.5, 0.3849], ["Si", 0.6667, 0.8333, 0.3849], ["Si", 0.5, 1.0, 0.3849], ["Si", 0.6667, 0.3333, 0.3849], ["Si", 0.8333, 0.6667, 0.3849], ["Si", 0.8333, 0.1667, 0.3849], ["C", 0.1667, 0.6667, 0.3709], ["C", 0.3333, 0.0, 0.3709], ["C", 0.1667, 0.1667, 0.3709], ["C", 0.3333, 0.5, 0.3709], ["C", 0.5, 0.8333, 0.3709], ["C", 0.5, 0.3333, 0.3709], ["C", 0.6667, 0.6667, 0.3709], ["C", 0.8333, 0.0, 0.3709], ["C", 0.6667, 0.1667, 0.3709], ["C", 0.8333, 0.5, 0.3709], ["C", 0.0, 0.8333, 0.3709], ["C", 0.0, 0.3333, 0.3709], ["H", 0.1667, 0.6667, 0.3471], ["H", 0.3333, 0.0, 0.3471], ["H", 0.1667, 0.1667, 0.3471], ["H", 0.3333, 0.5, 0.3471], ["H", 0.5, 0.8333, 0.3471], ["H", 0.5, 0.3333, 0.3471], ["H", 0.6667, 0.6667, 0.3471], ["H", 0.8333, 0.0, 0.3471], ["H", 0.6667, 0.1667, 0.3471], ["H", 0.8333, 0.5, 0.3471], ["H", 0.0, 0.8333, 0.3471], ["H", 0.0, 0.3333, 0.3471], ["Si", 0.9989, 0.5044, 0.0008], ["Si", 0.1639, 0.8356, 0.9996], ["Si", 0.999, 0.0023, 0.9991], ["Si", 0.1664, 0.3381, 0.9995], ["Si", 0.3298, 0.6666, 0.9987], ["Si", 0.3268, 0.1671, 0.0005], ["Si", 0.4993, 0.4972, 0.9987], ["Si", 0.6644, 0.8342, 0.9996], ["Si", 0.4976, 0.0022, 0.9997], ["Si", 0.6671, 0.3334, 0.0016], ["Si", 0.8337, 0.6707, 0.9987], ["Si", 0.8322, 0.1678, 0.0003], ["C", 0.166, 0.6688, 0.014], ["C", 0.3316, 0.0009, 0.014], ["C", 0.1621, 0.169, 0.0145], ["C", 0.3344, 0.5028, 0.0137], ["C", 0.4972, 0.8341, 0.0134], ["C", 0.4988, 0.332, 0.0144], ["C", 0.6655, 0.6677, 0.0133], ["C", 0.8315, 0.0008, 0.0137], ["C", 0.6655, 0.1658, 0.0148], ["C", 0.8324, 0.5032, 0.0143], ["C", 0.9987, 0.8361, 0.0142], ["C", 0.9975, 0.3358, 0.014], ["Si", 0.1668, 0.667, 0.0556], ["Si", 0.333, 1.0, 0.0557], ["Si", 0.1656, 0.167, 0.0557], ["Si", 0.3338, 0.5006, 0.0553], ["Si", 0.4993, 0.8331, 0.0554], ["Si", 0.4995, 0.3332, 0.0558], ["Si", 0.6665, 0.6669, 0.0552], ["Si", 0.8332, 0.0001, 0.0556], ["Si", 0.6663, 0.1662, 0.0561], ["Si", 0.8333, 0.501, 0.0559], ["Si", 0.9997, 0.834, 0.0556], ["Si", 0.9995, 0.3336, 0.0557], ["C", 0.1667, 0.5, 0.0698], ["C", 0.3333, 0.8333, 0.0698], ["C", 0.1667, 1.0, 0.0698], ["C", 0.3333, 0.3333, 0.0698], ["C", 0.5, 0.6667, 0.0698], ["C", 0.5, 0.1667, 0.0698], ["C", 0.6667, 0.5, 0.0698], ["C", 0.8333, 0.8333, 0.0698], ["C", 0.6667, 1.0, 0.0698], ["C", 0.8333, 0.3333, 0.0698], ["C", 0.0, 0.6667, 0.0698], ["C", 0.0, 0.1667, 0.0698], ["Si", 0.1667, 0.5, 0.1118], ["Si", 0.3333, 0.8333, 0.1118], ["Si", 0.1667, 1.0, 0.1118], ["Si", 0.3333, 0.3333, 0.1118], ["Si", 0.5, 0.6667, 0.1118], ["Si", 0.5, 0.1667, 0.1118], ["Si", 0.6667, 0.5, 0.1118], ["Si", 0.8333, 0.8333, 0.1118], ["Si", 0.6667, 1.0, 0.1118], ["Si", 0.8333, 0.3333, 0.1118], ["Si", 0.0, 0.6667, 0.1118], ["Si", 0.0, 0.1667, 0.1118], ["C", 0.1667, 0.6667, 0.1258], ["C", 0.3333, 0.0, 0.1258], ["C", 0.1667, 0.1667, 0.1258], ["C", 0.3333, 0.5, 0.1258], ["C", 0.5, 0.8333, 0.1258], ["C", 0.5, 0.3333, 0.1258], ["C", 0.6667, 0.6667, 0.1258], ["C", 0.8333, 0.0, 0.1258], ["C", 0.6667, 0.1667, 0.1258], ["C", 0.8333, 0.5, 0.1258], ["C", 0.0, 0.8333, 0.1258], ["C", 0.0, 0.3333, 0.1258], ["Si", 0.1667, 0.6667, 0.1677], ["Si", 0.3333, 0.0, 0.1677], ["Si", 0.1667, 0.1667, 0.1677], ["Si", 0.3333, 0.5, 0.1677], ["Si", 0.5, 0.8333, 0.1677], ["Si", 0.5, 0.3333, 0.1677], ["Si", 0.6667, 0.6667, 0.1677], ["Si", 0.8333, 0.0, 0.1677], ["Si", 0.6667, 0.1667, 0.1677], ["Si", 0.8333, 0.5, 0.1677], ["Si", 0.0, 0.8333, 0.1677], ["Si", 0.0, 0.3333, 0.1677], ["C", 1.0, 0.5, 0.1816], ["C", 0.1667, 0.8333, 0.1816], ["C", 0.0, 0.0, 0.1816], ["C", 0.1667, 0.3333, 0.1816], ["C", 0.3333, 0.6667, 0.1816], ["C", 0.3333, 0.1667, 0.1816], ["C", 0.5, 0.5, 0.1816], ["C", 0.6667, 0.8333, 0.1816], ["C", 0.5, 1.0, 0.1816], ["C", 0.6667, 0.3333, 0.1816], ["C", 0.8333, 0.6667, 0.1816], ["C", 0.8333, 0.1667, 0.1816], ["Si", 1.0, 0.5, 0.2236], ["Si", 0.1667, 0.8333, 0.2236], ["Si", 0.0, 0.0, 0.2236], ["Si", 0.1667, 0.3333, 0.2236], ["Si", 0.3333, 0.6667, 0.2236], ["Si", 0.3333, 0.1667, 0.2236], ["Si", 0.5, 0.5, 0.2236], ["Si", 0.6667, 0.8333, 0.2236], ["Si", 0.5, 1.0, 0.2236], ["Si", 0.6667, 0.3333, 0.2236], ["Si", 0.8333, 0.6667, 0.2236], ["Si", 0.8333, 0.1667, 0.2236], ["C", 0.1667, 0.6667, 0.2376], ["C", 0.3333, 0.0, 0.2376], ["C", 0.1667, 0.1667, 0.2376], ["C", 0.3333, 0.5, 0.2376], ["C", 0.5, 0.8333, 0.2376], ["C", 0.5, 0.3333, 0.2376], ["C", 0.6667, 0.6667, 0.2376], ["C", 0.8333, 0.0, 0.2376], ["C", 0.6667, 0.1667, 0.2376], ["C", 0.8333, 0.5, 0.2376], ["C", 0.0, 0.8333, 0.2376], ["C", 0.0, 0.3333, 0.2376], ["H", 0.1667, 0.6667, 0.2614], ["H", 0.3333, 0.0, 0.2614], ["H", 0.1667, 0.1667, 0.2614], ["H", 0.3333, 0.5, 0.2614], ["H", 0.5, 0.8333, 0.2614], ["H", 0.5, 0.3333, 0.2614], ["H", 0.6667, 0.6667, 0.2614], ["H", 0.8333, 0.0, 0.2614], ["H", 0.6667, 0.1667, 0.2614], ["H", 0.8333, 0.5, 0.2614], ["H", 0.0, 0.8333, 0.2614], ["H", 0.0, 0.3333, 0.2614], ["O", 0.0053, 0.4882, 0.6457], ["O", 0.1505, 0.1493, 0.6941], ["O", 0.0566, 0.169, 0.8102], ["Sn", 0.6488, 0.9935, 0.9381], ["Sn", 0.7872, 0.7761, 0.6793], ["La", 0.9819, 0.6061, 0.6862], ["O", 0.5554, 0.6095, 0.8706], ["O", 0.4576, 0.8024, 0.7372], ["O", 0.8563, 0.7997, 0.9046], ["O", 0.0475, 0.5841, 0.798], ["O", 0.2887, 0.5188, 0.8344], ["O", 0.2331, 0.9041, 0.7912], ["O", 0.7208, 0.4197, 0.9097], ["O", 0.5896, 0.8681, 0.9036], ["O", 0.9579, 0.3988, 0.7161], ["O", 0.4253, 0.067, 0.891], ["Sn", 0.5043, 0.1927, 0.6735], ["La", 0.5238, 0.6302, 0.9225], ["O", 0.9965, 0.5146, 0.9641], ["O", 0.3234, 0.6683, 0.9624], ["O", 0.5013, 0.0461, 0.8308], ["La", 0.9483, 0.0096, 0.8491], ["O", 0.8402, 0.68, 0.9629], ["La", 0.4415, 0.7449, 0.8546], ["O", 0.2229, 0.7624, 0.8553], ["La", 0.7707, 0.4896, 0.8017], ["Sn", 0.2755, 0.2725, 0.7271], ["O", 0.2361, 0.4322, 0.7018], ["La", 0.981, 0.2217, 0.6839], ["O", 0.33, 0.0201, 0.6929], ["Sn", 0.5976, 0.5228, 0.7292], ["O", 0.5053, 0.4888, 0.6425], ["O", 0.7118, 0.1706, 0.9142], ["O", 0.3673, 0.3519, 0.9052], ["Sn", 0.1554, 0.9942, 0.6702], ["Sn", 0.3823, 0.1182, 0.8031], ["O", 0.1621, 0.8348, 0.645], ["O", 0.568, 0.8378, 0.8046], ["Sn", 0.6611, 0.0638, 0.8036], ["O", 0.1658, 0.6961, 0.7224], ["O", 0.5468, 0.6475, 0.6946], ["La", 0.1256, 0.2256, 0.922], ["O", 0.8275, 0.1571, 0.6447], ["Sn", 0.6176, 0.8211, 0.762], ["La", 0.3086, 0.9258, 0.7412], ["La", 0.0293, 0.3752, 0.8322], ["O", 0.7972, 0.2841, 0.7958], ["O", 0.8992, 0.7234, 0.8281], ["La", 0.7844, 0.5973, 0.8741], ["O", 0.9958, 0.0003, 0.9629], ["O", 0.8367, 0.6772, 0.6451], ["O", 0.6775, 0.33, 0.9657], ["O", 0.4993, 0.0169, 0.6449], ["Sn", 0.2248, 0.9171, 0.8834], ["O", 0.6164, 0.1335, 0.7001], ["O", 0.0889, 0.2261, 0.8703], ["O", 0.5188, 0.087, 0.7726], ["O", 0.7637, 0.5975, 0.7017], ["Sn", 0.1681, 0.6092, 0.9299], ["O", 0.0042, 0.0076, 0.6441], ["O", 0.0923, 0.7325, 0.9102], ["O", 0.873, 0.4396, 0.852], ["Sn", 0.8348, 0.3585, 0.936], ["La", 0.3668, 0.3724, 0.853], ["O", 0.7787, 0.9426, 0.6988], ["O", 0.154, 0.8305, 0.9639], ["O", 0.6587, 0.3322, 0.6459], ["La", 0.4723, 0.2364, 0.9296], ["O", 0.5034, 0.4866, 0.9634], ["O", 0.996, 0.8403, 0.6935], ["O", 0.6743, 0.8247, 0.645], ["La", 0.6625, 0.219, 0.8652], ["La", 0.1804, 0.5223, 0.7458], ["O", 0.333, 0.1622, 0.644], ["O", 0.3547, 0.668, 0.6468], ["O", 0.7574, 0.0351, 0.7656], ["O", 0.1495, 0.012, 0.912], ["O", 0.3096, 0.1643, 0.9654], ["Sn", 0.3713, 0.508, 0.6688], ["O", 0.3144, 0.62, 0.902], ["O", 0.6783, 0.4197, 0.7539], ["O", 0.5023, 0.0111, 0.9633], ["Sn", 0.0226, 0.0643, 0.7701], ["O", 0.1634, 0.3516, 0.9644], ["O", 0.599, 0.3931, 0.8416], ["Sn", 0.1033, 0.7683, 0.8211], ["O", 0.6932, 0.691, 0.7591], ["O", 0.0178, 0.4104, 0.9145], ["La", 0.5505, 0.8905, 0.6837], ["O", 0.4663, 0.3319, 0.7015], ["O", 0.8267, 0.1665, 0.9635], ["La", 0.744, 0.2494, 0.7422], ["O", 0.0869, 0.2539, 0.7462], ["O", 0.1467, 0.9616, 0.847], ["O", 0.4044, 0.4568, 0.7494], ["O", 0.7858, 0.1021, 0.841], ["O", 0.2514, 0.1162, 0.755], ["Sn", 0.9992, 0.839, 0.9372], ["O", 0.6593, 0.8395, 0.9632], ["O", 0.1868, 0.349, 0.6447]]}, "structure_after_r2scan": {"lattice_angstrom": [[9.228, 5.328, 0.0], [-9.228, 5.328, 0.0], [0.0, 0.0, 45.034]], "sites_fractional": [["Si", 0.0009, 0.4951, 0.6104], ["Si", 0.1643, 0.8335, 0.6093], ["Si", 0.9993, 0.0026, 0.6072], ["Si", 0.1728, 0.3367, 0.6071], ["Si", 0.3377, 0.6691, 0.6095], ["Si", 0.3327, 0.1666, 0.6072], ["Si", 0.5046, 0.498, 0.6063], ["Si", 0.6716, 0.8319, 0.6089], ["Si", 0.4992, 0.0044, 0.6085], ["Si", 0.6659, 0.3319, 0.6098], ["Si", 0.8345, 0.6676, 0.609], ["Si", 0.8268, 0.1603, 0.609], ["C", 0.1679, 0.6661, 0.5966], ["C", 0.3311, 0.9987, 0.5945], ["C", 0.1681, 0.1683, 0.5939], ["C", 0.338, 0.5039, 0.5942], ["C", 0.5034, 0.8363, 0.5964], ["C", 0.5007, 0.3306, 0.5939], ["C", 0.669, 0.6665, 0.5941], ["C", 0.832, 0.9984, 0.5941], ["C", 0.6658, 0.1674, 0.5944], ["C", 0.8348, 0.4992, 0.5963], ["C", 0.9999, 0.8343, 0.5945], ["C", 0.9996, 0.3293, 0.5955], ["Si", 0.1669, 0.6666, 0.5535], ["Si", 0.3328, 0.9996, 0.5526], ["Si", 0.167, 0.1669, 0.5523], ["Si", 0.3341, 0.5012, 0.5524], ["Si", 0.5009, 0.8341, 0.5533], ["Si", 0.5004, 0.3324, 0.5523], ["Si", 0.6677, 0.6672, 0.5525], ["Si", 0.8328, 0.9996, 0.5525], ["Si", 0.6666, 0.1671, 0.5528], ["Si", 0.8336, 0.4996, 0.5535], ["Si", 0.9999, 0.8334, 0.5528], ["Si", 0.9995, 0.3323, 0.5531], ["C", 0.1667, 0.5, 0.5388], ["C", 0.3333, 0.8333, 0.5388], ["C", 0.1667, 1.0, 0.5388], ["C", 0.3333, 0.3333, 0.5388], ["C", 0.5, 0.6667, 0.5388], ["C", 0.5, 0.1667, 0.5388], ["C", 0.6667, 0.5, 0.5388], ["C", 0.8333, 0.8333, 0.5388], ["C", 0.6667, 1.0, 0.5388], ["C", 0.8333, 0.3333, 0.5388], ["C", 0.0, 0.6667, 0.5388], ["C", 0.0, 0.1667, 0.5388], ["Si", 0.1667, 0.5, 0.4967], ["Si", 0.3333, 0.8333, 0.4967], ["Si", 0.1667, 1.0, 0.4967], ["Si", 0.3333, 0.3333, 0.4967], ["Si", 0.5, 0.6667, 0.4967], ["Si", 0.5, 0.1667, 0.4967], ["Si", 0.6667, 0.5, 0.4967], ["Si", 0.8333, 0.8333, 0.4967], ["Si", 0.6667, 1.0, 0.4967], ["Si", 0.8333, 0.3333, 0.4967], ["Si", 0.0, 0.6667, 0.4967], ["Si", 0.0, 0.1667, 0.4967], ["C", 0.1667, 0.6667, 0.4827], ["C", 0.3333, 0.0, 0.4827], ["C", 0.1667, 0.1667, 0.4827], ["C", 0.3333, 0.5, 0.4827], ["C", 0.5, 0.8333, 0.4827], ["C", 0.5, 0.3333, 0.4827], ["C", 0.6667, 0.6667, 0.4827], ["C", 0.8333, 0.0, 0.4827], ["C", 0.6667, 0.1667, 0.4827], ["C", 0.8333, 0.5, 0.4827], ["C", 0.0, 0.8333, 0.4827], ["C", 0.0, 0.3333, 0.4827], ["Si", 0.1667, 0.6667, 0.4408], ["Si", 0.3333, 0.0, 0.4408], ["Si", 0.1667, 0.1667, 0.4408], ["Si", 0.3333, 0.5, 0.4408], ["Si", 0.5, 0.8333, 0.4408], ["Si", 0.5, 0.3333, 0.4408], ["Si", 0.6667, 0.6667, 0.4408], ["Si", 0.8333, 0.0, 0.4408], ["Si", 0.6667, 0.1667, 0.4408], ["Si", 0.8333, 0.5, 0.4408], ["Si", 0.0, 0.8333, 0.4408], ["Si", 0.0, 0.3333, 0.4408], ["C", 1.0, 0.5, 0.4269], ["C", 0.1667, 0.8333, 0.4269], ["C", 0.0, 0.0, 0.4269], ["C", 0.1667, 0.3333, 0.4269], ["C", 0.3333, 0.6667, 0.4269], ["C", 0.3333, 0.1667, 0.4269], ["C", 0.5, 0.5, 0.4269], ["C", 0.6667, 0.8333, 0.4269], ["C", 0.5, 1.0, 0.4269], ["C", 0.6667, 0.3333, 0.4269], ["C", 0.8333, 0.6667, 0.4269], ["C", 0.8333, 0.1667, 0.4269], ["Si", 1.0, 0.5, 0.3849], ["Si", 0.1667, 0.8333, 0.3849], ["Si", 0.0, 0.0, 0.3849], ["Si", 0.1667, 0.3333, 0.3849], ["Si", 0.3333, 0.6667, 0.3849], ["Si", 0.3333, 0.1667, 0.3849], ["Si", 0.5, 0.5, 0.3849], ["Si", 0.6667, 0.8333, 0.3849], ["Si", 0.5, 1.0, 0.3849], ["Si", 0.6667, 0.3333, 0.3849], ["Si", 0.8333, 0.6667, 0.3849], ["Si", 0.8333, 0.1667, 0.3849], ["C", 0.1667, 0.6667, 0.3709], ["C", 0.3333, 0.0, 0.3709], ["C", 0.1667, 0.1667, 0.3709], ["C", 0.3333, 0.5, 0.3709], ["C", 0.5, 0.8333, 0.3709], ["C", 0.5, 0.3333, 0.3709], ["C", 0.6667, 0.6667, 0.3709], ["C", 0.8333, 0.0, 0.3709], ["C", 0.6667, 0.1667, 0.3709], ["C", 0.8333, 0.5, 0.3709], ["C", 0.0, 0.8333, 0.3709], ["C", 0.0, 0.3333, 0.3709], ["H", 0.1667, 0.6667, 0.3471], ["H", 0.3333, 0.0, 0.3471], ["H", 0.1667, 0.1667, 0.3471], ["H", 0.3333, 0.5, 0.3471], ["H", 0.5, 0.8333, 0.3471], ["H", 0.5, 0.3333, 0.3471], ["H", 0.6667, 0.6667, 0.3471], ["H", 0.8333, 0.0, 0.3471], ["H", 0.6667, 0.1667, 0.3471], ["H", 0.8333, 0.5, 0.3471], ["H", 0.0, 0.8333, 0.3471], ["H", 0.0, 0.3333, 0.3471], ["Si", 0.0013, 0.5048, 0.0013], ["Si", 0.1658, 0.8357, 0.9998], ["Si", 0.9993, 0.0008, 0.9994], ["Si", 0.1674, 0.3407, 0.0002], ["Si", 0.3329, 0.6674, 0.9991], ["Si", 0.3268, 0.1672, 0.0002], ["Si", 0.4999, 0.4968, 0.9996], ["Si", 0.6654, 0.8318, 0.0007], ["Si", 0.4991, 0.0019, 0.0004], ["Si", 0.6704, 0.334, 0.0022], ["Si", 0.834, 0.6689, 0.9994], ["Si", 0.8341, 0.1669, 0.0013], ["C", 0.1683, 0.6695, 0.0135], ["C", 0.3327, 0.0018, 0.0133], ["C", 0.1626, 0.1696, 0.0137], ["C", 0.3359, 0.5033, 0.0137], ["C", 0.4992, 0.8343, 0.0133], ["C", 0.4998, 0.3309, 0.0137], ["C", 0.6664, 0.6662, 0.0133], ["C", 0.8328, 0.9995, 0.0135], ["C", 0.6672, 0.1657, 0.0147], ["C", 0.8348, 0.5036, 0.0143], ["C", 0.9998, 0.8353, 0.0138], ["C", 0.9987, 0.3362, 0.014], ["Si", 0.167, 0.6671, 0.0558], ["Si", 0.3332, 0.0002, 0.0557], ["Si", 0.1656, 0.1669, 0.0558], ["Si", 0.334, 0.5007, 0.0557], ["Si", 0.4994, 0.833, 0.0557], ["Si", 0.4996, 0.3326, 0.0559], ["Si", 0.6665, 0.6664, 0.0557], ["Si", 0.8334, 0.9996, 0.0559], ["Si", 0.6664, 0.1659, 0.0564], ["Si", 0.8337, 0.501, 0.0562], ["Si", 0.9998, 0.8337, 0.0557], ["Si", 0.9995, 0.3336, 0.0561], ["C", 0.1667, 0.5, 0.0698], ["C", 0.3333, 0.8333, 0.0698], ["C", 0.1667, 1.0, 0.0698], ["C", 0.3333, 0.3333, 0.0698], ["C", 0.5, 0.6667, 0.0698], ["C", 0.5, 0.1667, 0.0698], ["C", 0.6667, 0.5, 0.0698], ["C", 0.8333, 0.8333, 0.0698], ["C", 0.6667, 1.0, 0.0698], ["C", 0.8333, 0.3333, 0.0698], ["C", 0.0, 0.6667, 0.0698], ["C", 0.0, 0.1667, 0.0698], ["Si", 0.1667, 0.5, 0.1118], ["Si", 0.3333, 0.8333, 0.1118], ["Si", 0.1667, 1.0, 0.1118], ["Si", 0.3333, 0.3333, 0.1118], ["Si", 0.5, 0.6667, 0.1118], ["Si", 0.5, 0.1667, 0.1118], ["Si", 0.6667, 0.5, 0.1118], ["Si", 0.8333, 0.8333, 0.1118], ["Si", 0.6667, 1.0, 0.1118], ["Si", 0.8333, 0.3333, 0.1118], ["Si", 0.0, 0.6667, 0.1118], ["Si", 0.0, 0.1667, 0.1118], ["C", 0.1667, 0.6667, 0.1258], ["C", 0.3333, 0.0, 0.1258], ["C", 0.1667, 0.1667, 0.1258], ["C", 0.3333, 0.5, 0.1258], ["C", 0.5, 0.8333, 0.1258], ["C", 0.5, 0.3333, 0.1258], ["C", 0.6667, 0.6667, 0.1258], ["C", 0.8333, 0.0, 0.1258], ["C", 0.6667, 0.1667, 0.1258], ["C", 0.8333, 0.5, 0.1258], ["C", 0.0, 0.8333, 0.1258], ["C", 0.0, 0.3333, 0.1258], ["Si", 0.1667, 0.6667, 0.1677], ["Si", 0.3333, 0.0, 0.1677], ["Si", 0.1667, 0.1667, 0.1677], ["Si", 0.3333, 0.5, 0.1677], ["Si", 0.5, 0.8333, 0.1677], ["Si", 0.5, 0.3333, 0.1677], ["Si", 0.6667, 0.6667, 0.1677], ["Si", 0.8333, 0.0, 0.1677], ["Si", 0.6667, 0.1667, 0.1677], ["Si", 0.8333, 0.5, 0.1677], ["Si", 0.0, 0.8333, 0.1677], ["Si", 0.0, 0.3333, 0.1677], ["C", 1.0, 0.5, 0.1816], ["C", 0.1667, 0.8333, 0.1816], ["C", 0.0, 0.0, 0.1816], ["C", 0.1667, 0.3333, 0.1816], ["C", 0.3333, 0.6667, 0.1816], ["C", 0.3333, 0.1667, 0.1816], ["C", 0.5, 0.5, 0.1816], ["C", 0.6667, 0.8333, 0.1816], ["C", 0.5, 1.0, 0.1816], ["C", 0.6667, 0.3333, 0.1816], ["C", 0.8333, 0.6667, 0.1816], ["C", 0.8333, 0.1667, 0.1816], ["Si", 1.0, 0.5, 0.2236], ["Si", 0.1667, 0.8333, 0.2236], ["Si", 0.0, 0.0, 0.2236], ["Si", 0.1667, 0.3333, 0.2236], ["Si", 0.3333, 0.6667, 0.2236], ["Si", 0.3333, 0.1667, 0.2236], ["Si", 0.5, 0.5, 0.2236], ["Si", 0.6667, 0.8333, 0.2236], ["Si", 0.5, 1.0, 0.2236], ["Si", 0.6667, 0.3333, 0.2236], ["Si", 0.8333, 0.6667, 0.2236], ["Si", 0.8333, 0.1667, 0.2236], ["C", 0.1667, 0.6667, 0.2376], ["C", 0.3333, 0.0, 0.2376], ["C", 0.1667, 0.1667, 0.2376], ["C", 0.3333, 0.5, 0.2376], ["C", 0.5, 0.8333, 0.2376], ["C", 0.5, 0.3333, 0.2376], ["C", 0.6667, 0.6667, 0.2376], ["C", 0.8333, 0.0, 0.2376], ["C", 0.6667, 0.1667, 0.2376], ["C", 0.8333, 0.5, 0.2376], ["C", 0.0, 0.8333, 0.2376], ["C", 0.0, 0.3333, 0.2376], ["H", 0.1667, 0.6667, 0.2614], ["H", 0.3333, 0.0, 0.2614], ["H", 0.1667, 0.1667, 0.2614], ["H", 0.3333, 0.5, 0.2614], ["H", 0.5, 0.8333, 0.2614], ["H", 0.5, 0.3333, 0.2614], ["H", 0.6667, 0.6667, 0.2614], ["H", 0.8333, 0.0, 0.2614], ["H", 0.6667, 0.1667, 0.2614], ["H", 0.8333, 0.5, 0.2614], ["H", 0.0, 0.8333, 0.2614], ["H", 0.0, 0.3333, 0.2614], ["O", 0.0051, 0.4813, 0.6466], ["O", 0.1296, 0.1534, 0.6945], ["O", 0.072, 0.1491, 0.8137], ["Sn", 0.6506, 0.9837, 0.9401], ["Sn", 0.7678, 0.7517, 0.6794], ["La", 0.9952, 0.626, 0.6845], ["O", 0.5719, 0.5844, 0.8684], ["O", 0.4675, 0.8078, 0.7366], ["O", 0.8559, 0.7842, 0.9049], ["O", 0.0552, 0.5791, 0.799], ["O", 0.2899, 0.501, 0.8361], ["O", 0.2594, 0.9052, 0.7914], ["O", 0.7322, 0.4062, 0.9087], ["O", 0.6035, 0.8686, 0.9031], ["O", 0.9624, 0.4127, 0.7137], ["O", 0.4345, 0.0491, 0.8932], ["Sn", 0.4959, 0.1851, 0.672], ["La", 0.5444, 0.6284, 0.925], ["O", 0.0034, 0.5125, 0.9636], ["O", 0.3349, 0.6725, 0.9621], ["O", 0.5211, 0.9914, 0.8345], ["La", 0.9709, 0.9945, 0.8574], ["O", 0.8391, 0.6743, 0.9628], ["La", 0.453, 0.7286, 0.8559], ["O", 0.2288, 0.7467, 0.8554], ["La", 0.7871, 0.4728, 0.8015], ["Sn", 0.2707, 0.2791, 0.7242], ["O", 0.2483, 0.4458, 0.7013], ["La", 0.9946, 0.2644, 0.6751], ["O", 0.3132, 0.0223, 0.6931], ["Sn", 0.6033, 0.4996, 0.7301], ["O", 0.5126, 0.4897, 0.6424], ["O", 0.7158, 0.1617, 0.9162], ["O", 0.3788, 0.3358, 0.9065], ["Sn", 0.1406, 0.999, 0.6696], ["Sn", 0.4183, 0.0765, 0.8132], ["O", 0.1544, 0.837, 0.6458], ["O", 0.603, 0.8359, 0.7956], ["Sn", 0.6986, 0.0479, 0.8031], ["O", 0.1782, 0.724, 0.7252], ["O", 0.5469, 0.6391, 0.6946], ["La", 0.1414, 0.2165, 0.9277], ["O", 0.8083, 0.1425, 0.6449], ["Sn", 0.6543, 0.8248, 0.7509], ["La", 0.3412, 0.9535, 0.7388], ["La", 0.039, 0.3652, 0.8353], ["O", 0.8313, 0.2669, 0.7946], ["O", 0.9244, 0.7295, 0.8311], ["La", 0.8004, 0.5891, 0.8771], ["O", 0.9988, 0.9975, 0.9621], ["O", 0.8356, 0.6724, 0.6453], ["O", 0.6873, 0.3322, 0.9657], ["O", 0.4923, 0.0155, 0.6451], ["Sn", 0.2365, 0.8983, 0.8855], ["O", 0.5942, 0.1209, 0.704], ["O", 0.1036, 0.2209, 0.8721], ["O", 0.5475, 0.0869, 0.7783], ["O", 0.7616, 0.5771, 0.701], ["Sn", 0.1781, 0.5882, 0.931], ["O", 0.9999, 0.0175, 0.6433], ["O", 0.1035, 0.7177, 0.9109], ["O", 0.8462, 0.4133, 0.8486], ["Sn", 0.8462, 0.3489, 0.9382], ["La", 0.3626, 0.352, 0.8573], ["O", 0.7469, 0.9026, 0.7091], ["O", 0.1607, 0.8365, 0.9636], ["O", 0.6556, 0.3246, 0.6463], ["La", 0.4866, 0.2241, 0.9328], ["O", 0.5025, 0.4844, 0.9637], ["O", 0.9782, 0.8436, 0.6931], ["O", 0.6788, 0.8256, 0.646], ["La", 0.6742, 0.1829, 0.8686], ["La", 0.2186, 0.5595, 0.7441], ["O", 0.3264, 0.1628, 0.6444], ["O", 0.3563, 0.672, 0.647], ["O", 0.8264, 0.0306, 0.7659], ["O", 0.1325, 0.9887, 0.9063], ["O", 0.3068, 0.1662, 0.9641], ["Sn", 0.3783, 0.5134, 0.6665], ["O", 0.3287, 0.6073, 0.9019], ["O", 0.6917, 0.401, 0.7548], ["O", 0.5053, 0.0102, 0.9632], ["Sn", 0.0428, 0.1155, 0.7716], ["O", 0.166, 0.3623, 0.9644], ["O", 0.5364, 0.278, 0.8299], ["Sn", 0.1207, 0.7657, 0.821], ["O", 0.7014, 0.6728, 0.7578], ["O", 0.0219, 0.3971, 0.9134], ["La", 0.5496, 0.8899, 0.6801], ["O", 0.4624, 0.3197, 0.7026], ["O", 0.8324, 0.1638, 0.9638], ["La", 0.7741, 0.2493, 0.7393], ["O", 0.1019, 0.293, 0.7494], ["O", 0.207, 0.9806, 0.8446], ["O", 0.4115, 0.4415, 0.7501], ["O", 0.809, 0.0843, 0.8425], ["O", 0.2053, 0.1007, 0.7534], ["Sn", 0.0014, 0.8308, 0.9387], ["O", 0.6627, 0.8312, 0.9635], ["O", 0.1961, 0.3548, 0.6437]]}, "definitions": "The barrier for holes is the channel's valence edge less the insulator's, and that for electrons is the insulator's conduction edge less the channel's. By our own rule, the glass's valence edge passes over one filled level for every 20 anions, which in oxides usually puts it 0.2 to 0.7 eV under the highest, and with nitrogen can put it further. Its conduction edge passes over up to as many empty levels that are spread over fewer than ten atoms.", "run_times": ["r²SCAN and HSE06 on the channel's crystal (8 atoms): 8 s on 16 vCPUs (Intel Xeon).", "melt, quench and vibrations of the glass with PET-MAD, 6 runs (99 atoms): 1,789 to 1,853 s each on 4 vCPUs (AMD EPYC).", "r²SCAN relaxation of the glass in the DFT code, 6 runs (99 atoms): 141 to 544 s each on 16 vCPUs (AMD EPYC).", "levels of the glass in the DFT code, once with HSE06 and twice with dielectric-dependent PBE0, 6 runs (99 atoms): 330 to 465 s each on 16 vCPUs (AMD EPYC).", "melt and quench of the insulator on the channel with PET-MAD, 10 runs (268 atoms): 688 to 6,165 s each on 16 vCPUs (AMD EPYC, Intel Xeon).", "r²SCAN relaxation of the stack in the DFT code, 10 runs (364 atoms): 269 to 639 s each on 16 vCPUs (AMD EPYC, Intel Xeon)."]}